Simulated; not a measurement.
{"film": "amorphous In–Ga–Zn oxide (In:Ga:Zn = 3:1:2)", "defect": "one H in an oxygen vacancy", "method": "Plane-wave PAW DFT in VASP 6.6.1, with the potentials In_d, Ga_d_GW, Zn, O and H, at 450 eV, in a periodic amorphous cell of about 72 metal atoms, made self-consistent at the one k-point (¼, ¼, ¼). Each run begins with a rough one in PBEsol, which in a charged cell gives a BRMIX warning, as it starts from neutral atoms. Every run is a single point at a structure that r²SCAN relaxed in our DFT code, in a cell that a learned potential had quenched. A defect's structure is a minimum from a search about one site. It needn't be the lowest there, nor its charge the stable one. The cell has one defect for about 100 O, and a uniform background cancels any charge. Its O are matched to the perfect film's by the least movement, which also names any vacant site, and a distance from the defect is from the nearest of that site and its H. r²SCAN and LAK are meta-GGAs, and HSE06 is a screened hybrid. A quadrupole coupling, as NMR sees it, is C_Q = eQV_zz/h, where V_zz is the largest principal value in size of the electric field gradient at the nucleus, with the atoms at rest and no spin. η is that tensor's asymmetry, from 0 to 1, and near 1 the sign of C_Q means little. Q is 2.85783 for ²H, −25.58 for ¹⁷O, 772 for ¹¹⁵In, 107 for ⁷¹Ga and 122 for ⁶⁷Zn, in mb (Pyykkö, Mol. Phys. 116, 1328, 2018), the last good to 8%. The cores are frozen, so their polarisation is left out. The atoms described are any H, any hydroxyl's O, the nearest metal to any H on metal and, where electrons are trapped, the nearby metal or pair of metals whose spheres gain most s electrons in r²SCAN. Beside an H, those must also match the metals that hold the electrons in our DFT code. If that leaves no O or no metal, the most changed one is added, which is that within 4 Å whose 1s level the defect moves most, up or down. In, Ga and Zn count as bonded to O within 2.65, 2.35 and 2.5 Å, and to H within 2.45, 2.2 and 2.25, and H to O within 1.3.", "film's_making": "The film is modelled by 7 cubic, periodic and stoichiometric cells of 168 atoms, with no surface and no hydrogen of their own. A learned potential cooled each from a melt, at 10 K/ps from 1,900 to 700 K, at no pressure. 1 more of this film's cells was dropped for beginning to crystallise. r²SCAN relaxed the cells to zero pressure, though a cube keeps a shear stress of about 1 GPa, and aged them: it put a vacancy (neutral, and +2) or a proton at each O, or a hydride beside each metal atom, relaxed, undid that and relaxed again, and kept any form that was over 0.04 eV lower with no O–O or metal–metal bond. A wider search can still find lower ones. A sputtered or ALD film isn't made so, and its structure may differ.", "known_errors": "Against PySCF's r²SCAN with all electrons in 11 small molecules, the gradients at In, Ga and Zn were on average 10 to 12% too small with the usual potentials, and 2 to 4% with semicore ones, which free the next s and p shells. With either they were about 4% too small at O, and 3% too large at H. In four cells of amorphous InGaZnO₄, semicore potentials raised In's by 10%, Ga's by 9% and Zn's by 4%. No value here is corrected for that. In five defects' cells with the usual potentials, a cutoff of 600 eV or four k-points moved an element's in r²SCAN by under 1% on average. No larger cell was tried, and no second code has repeated a film.", "lab_check": "Against seven measured couplings of Zn, Ga and O in crystalline oxides and hydroxides, r²SCAN's median miss was 20%, which misses our bar of 15%, LAK's 20% and HSE06's 18%. r²SCAN's were 20 to 26% too small at three Ga, 43% at the one Zn, and up to 17% too large at three O. With semicore potentials, which we tried afterwards, its median miss was 18%. We found none at In or H, or in a film.", "series": "Quadrupole couplings: single H atoms in oxygen vacancies in amorphous In–Ga–Zn oxide (In:Ga:Zn = 3:1:2)", "cell": {"name": "cell 5, site 82, from a later search", "atoms_with_no_defect": "In36 Ga12 Zn24 O96", "side_Å": 13.01, "film's_density_g/cm³": 6.19}, "charge": "−1", "hydrogen_is": "H on metal", "metals_about_the_vacant_site_in_the_perfect_film": "In3", "atoms_within_4_Å_of_the_defect_or_described_below,_by_their_numbers_in_this_cell,_xyz_in_Å": "the vacant site: -1.00 1.87 -0.31; H 167: 0.00 0.00 0.00; In 13: -2.31 1.65 -1.52; In 1: 0.99 0.67 -1.35; In 25: -0.04 3.18 0.97; In 0: 1.87 0.71 1.63; Ga 42: -1.88 -1.82 -0.02; O 125: 1.63 2.22 0.12; O 144: 2.66 -0.30 -0.22; O 133: -0.57 0.91 -2.80; O 118: -1.88 -1.03 1.68; O 129: -0.27 -2.71 0.10; O 93: -0.10 1.56 2.32; O 121: -2.26 -1.15 -1.70; O 134: 1.18 -1.51 -2.40; O 112: 0.18 4.86 -0.34; In 35: 1.01 -2.65 1.66; Zn 50: -0.83 -1.04 -3.04; O 158: 1.74 -1.05 2.69; O 124: 1.20 3.18 -2.57; Ga 39: 2.53 -2.00 -1.14; O 109: -2.27 3.23 -3.20; O 81: -1.48 4.45 1.96; In 30: -1.86 0.52 3.03; O 86: -4.51 1.11 -0.59; Zn 54: -4.53 2.24 0.88; O 127: -3.46 1.76 2.55; In 23: -1.68 5.57 0.20; O 95: 2.73 0.87 -2.72", "about_this_form": ["This form is a minimum in r²SCAN, but not in HSE06. Relaxing it in HSE06 in our DFT code led to another structure, with a move of 0.6 Å and a formation energy about 0.1 eV lower. All values here, HSE06's included, are at r²SCAN's structure.", "A wider search in r²SCAN has since found a lower form at this site and charge.", "In r²SCAN this form's highest filled level lies over the conduction edge or within 0.3 eV of it, so in a larger cell the band may take its electrons.", "Its H is bonded as at charge +1, and metals nearby trap the two further electrons. Except in Ga-rich films with no In, such forms nearly always lie over their site's form at +1 in HSE06, even with the Fermi level at the conduction edge."], "nuclei": [{"nucleus": "²H of atom 167", "is": "an H on metal", "neighbours_(and_how_many_O_each_metal_has)": "In at 1.81 Å (5 O); nearest O at 2.69 and 2.72 Å", "C_Q_MHz": {"r²SCAN": 0.043, "LAK": 0.045, "HSE06": 0.044}, "η": {"r²SCAN": 0.24, "LAK": 0.24, "HSE06": 0.25}}, {"nucleus": "¹⁷O of atom 86", "is": "the most changed O within 4 Å", "neighbours_(and_how_many_O_each_metal_has)": "Zn at 1.86 Å (4 O), Zn at 1.95 Å (4 O), Zn at 1.99 Å (4 O), In at 2.45 Å (4 O)", "from_the_defect_Å": 3.61, "in_the_perfect_film": "Zn at 1.87 Å (4 O), Zn at 2.03 Å (4 O), Zn at 2.04 Å (4 O), In at 2.25 Å (6 O)", "moved_from_there_Å": 0.17, "in_the_perfect_film_in_r²SCAN": {"C_Q_MHz": 1.75, "η": 0.34}, "C_Q_MHz": {"r²SCAN": 1.69, "LAK": 1.57, "HSE06": 1.86}, "η": {"r²SCAN": 0.68, "LAK": 0.69, "HSE06": 0.59}}, {"nucleus": "¹¹⁵In of atom 1", "is": "the nearest metal to an H on metal", "neighbours": "O at 2.14, 2.23, 2.24, 2.24 and 2.42 Å; H at 1.81 Å; nearest metal Zn at 3.01 Å", "from_the_defect_Å": 1.8, "in_the_perfect_film": "O at 2.14, 2.14, 2.15, 2.17, 2.29 and 2.37 Å; nearest metal Ga at 3.03 Å", "moved_from_there_Å": 0.52, "in_the_perfect_film_in_r²SCAN": {"C_Q_MHz": -183, "η": 0.94}, "C_Q_MHz": {"r²SCAN": 310, "LAK": 307, "HSE06": 322}, "η": {"r²SCAN": 0.52, "LAK": 0.54, "HSE06": 0.51}}, {"nucleus": "¹¹⁵In of atom 13", "is": "a metal with a share of the trapped electrons", "neighbours": "O at 2.28, 2.30, 2.30 and 2.45 Å; nearest metal Zn at 3.21 Å", "from_the_defect_Å": 1.8, "in_the_perfect_film": "O at 2.07, 2.19, 2.22, 2.23, 2.25 and 2.25 Å; nearest metal Zn at 3.05 Å", "moved_from_there_Å": 0.43, "s_electrons_gained_in_r²SCAN": 0.24, "in_the_perfect_film_in_r²SCAN": {"C_Q_MHz": -203, "η": 0.19}, "C_Q_MHz": {"r²SCAN": -201, "LAK": -215, "HSE06": -220}, "η": {"r²SCAN": 0.81, "LAK": 0.74, "HSE06": 0.77}}], "other_atoms_within_4_Å": {"columns": "the atom (and its neighbours), its distance from the defect in Å, C_Q in MHz in the perfect film in r²SCAN, the same here in r²SCAN, LAK and HSE06, and η here in r²SCAN", "rows": ["In 25 (5 O, was 6 O) 2.06 -106 266 257 277 0.33", "In 0 (6 O) 2.58 -229 -274 -272 -287 0.37", "Ga 42 (4 O) 2.62 15.2 -13.8 -13.9 -14.5 0.94", "O 125 (In3Zn) 2.69 1.13 0.98 0.93 0.94 0.76", "O 144 (In3Ga) 2.69 3.68 2.72 2.57 2.79 0.69", "O 133 (In3Zn) 2.71 1.96 1.27 1.31 1.46 0.18", "O 118 (InGaZn) 2.72 -4.24 -5.07 -4.75 -5.33 0.60", "O 129 (InGaZn) 2.73 3.96 4.50 4.17 4.71 0.93", "O 93 (In3Zn) 2.80 2.27 -1.96 -1.82 -2.13 0.66", "O 121 (InGaZn) 3.06 -3.48 -4.48 -4.29 -4.66 0.79", "O 134 (In2GaZn) 3.07 -3.22 -3.71 -3.59 -3.76 0.80", "O 112 (In3Zn) 3.22 2.26 1.91 1.80 2.04 0.84", "In 35 (4 O, was 5 O) 3.29 -301 285 280 298 0.68", "Zn 50 (4 O) 3.32 16.8 24.7 25.2 25.2 0.44", "O 158 (In2Ga) 3.37 4.69 5.38 4.88 5.68 0.34", "O 124 (InGaZn, was In2GaZn) 3.42 -3.46 -4.30 -4.14 -4.46 0.94", "Ga 39 (4 O) 3.42 20.8 -13.1 -13.3 -13.6 0.97", "O 109 (In2GaZn, was InGaZn) 3.44 -3.50 -2.74 -2.63 -2.97 0.28", "O 81 (In2Zn2) 3.47 -1.80 -1.60 -1.51 -1.73 0.74", "In 30 (5 O) 3.59 176 183 180 193 0.94", "Zn 54 (4 O) 3.74 -27.6 -29.7 -30.0 -31.6 0.32", "O 127 (In2Zn2) 3.78 2.34 2.36 2.06 2.61 0.40", "In 23 (4 O) 3.80 239 228 224 240 0.14", "O 95 (In3Ga) 3.96 1.80 -2.14 -2.04 -2.23 0.31"]}, "run_times": ["r²SCAN ground state, with core levels and field gradients, in VASP, 2 runs (168 atoms): 573 to 627 s each on 16 vCPUs (AMD EPYC).", "LAK ground state, with core levels and field gradients, in VASP (168 atoms): 585 s on 16 vCPUs (Intel Xeon).", "HSE06 ground state, with core levels and field gradients, in VASP (168 atoms): 3,284 s on 16 vCPUs (AMD EPYC)."]}